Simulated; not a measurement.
{"formula": "Pa3B2C4", "space_group": "Immm", "property": "optical response and colour of a metal", "method": {"name": "r²SCAN", "program": "dft", "known_error": "In our tests on 21 metals, its reflectance near 633 nm missed the measured one by 4 percentage points in the median, but by 19 to 28 in copper, TiN and AuAl₂, and in an earlier test by 38 in VN."}, "notes": ["The spectrum is that of independent particles, without local fields or spin–orbit coupling. The free electrons' damping isn't calculated, but taken as 0.1 eV. The transitions between bands are smeared by 0.1 eV, and their lifetimes, which would smooth peaks and dips, are left out.", "A reflectance is a flat surface's at normal incidence, and the colour is that of its mirror reflection in daylight. They and ε are means over polarisations. The film is free-standing and has that mean ε, and the sunlight is AM1.5G. The sphere is far smaller than the wavelength, and a value for a range is a mean over photon energy.", "Correlation, which makes the electrons of a narrow f band heavier, is left out, so the real plasma energies are probably lower. r²SCAN misplaces the f levels of Pa, so the transitions from or to them are unreliable.", "The lowest plasmon is taken as the first energy at which ε₁ rises through zero with an ε₂ under 2, or under 5 if that zero is sharp. The strongest peak of energy loss can lie far higher. Over 8 eV ε₁ often grazes zero, so the plasmon can be many eV wide, and another zero could have counted. Its energy hasn't been tested against measurement.", "The remaining notes are on the crystal's structure and ground state.", "Few compounds of Pa have been made, so a missing competing phase is likelier than usual.", "DFT can miss strong correlation in the 5f bands of protactinium, so the real states at the Fermi level may be quite different."], "values": {"unscreened_plasma_energy_of_free_electrons_eV": 2.85, "least_unscreened_plasma_energy_over_polarisations_eV": 1.82, "polarisation_of_plasmon_and_onset": "along a", "lowest_plasmon_eV": 16.99, "interband_onset_eV": null, "reflectance_percent": {"450 nm": 43, "550 nm": 43, "633 nm": 47, "650 nm": 47}, "permittivity_at_633_nm": {"ε1": 7.8, "ε2": 18}, "interband_ε2": {"0.5 eV": 35, "0.75 eV": 28, "1 eV": 17, "1.25 eV": 15, "1.5 eV": 16, "2 eV": 17, "3 eV": 13, "5 eV": 8.0}, "colour_CIELAB": {"L*": 72, "a*": 2, "b*": 2, "C*": 3}, "sunlight_absorbed_by_an_opaque_piece_percent": 53, "daylight_through_a_10_nm_film_percent": 29, "width_of_hyperbolic_range_eV": 0.0, "absorption_of_a_small_sphere_in_water_um2_per_um3": {"400 to 700 nm": 12, "700 to 1350 nm": 5.9}, "mean_interband_ε2_from_800_to_2500_nm": 21}, "structure": {"cell": {"a": 3.46, "b": 6.232, "c": 10.74}, "sites": [["Pa", "2a", 0, 0, 0], ["Pa", "4j", 0.5, 0, 0.3062], ["B", "4h", 0, 0.144, 0.5], ["C", "8l", 0, 0.2673, 0.3732]], "relaxed_in": "r²SCAN", "starting_structure": "a calculated one from the Open Quantum Materials Database"}, "ground_state": {"method": "r²SCAN", "program": "dft", "energy_above_hull_meV_per_atom": 0, "magnetic_order": "none"}, "notes_on_the_results": {"notes": ["The free electrons' plasma energy is 2.85 eV (3.4 along a, 3.1 along b and 1.8 along c). The plasmon is given for light polarised along a, where the crystal conducts best. That polarisation's ε₁ first rises through zero at 1.16 eV, but with an ε₂ of 10 that is too damped to count as a plasmon. The lowest zero that is sharp, or has little loss, is the plasmon at 16.99 eV.", "Up to 8 eV, the mean ε₂ of the transitions between bands has a local peak of 38 at 0.4 eV. For light polarised along a, the ε₂ of the transitions between bands is already over 1 at 0.3 eV, the lowest energy that is looked at, so no onset is given. A clear window, in which it stays under 1 just above the plasmon, is looked for only where the plasmon lies under 5 eV.", "At 633 nm, depending on the polarisation, it reflects 43% along a, 46% along b and 51% along c, a contrast of 8 points.", "The absorption of a small sphere of it in water has no strong, clear peak between 0.5 and 5 eV, but rises to 43 μm² per μm³ by 5 eV. The sphere's plasmon needs ε₁ near −3.5 and a small ε₂.", "From 0.3 eV, the lowest energy that is looked at, to 1.16 eV, ε₁ is negative for one polarisation and positive for another, and that is the widest of several such stretches. But to count as hyperbolic it has to be larger in size than ε₂ in both, and no such range is 0.05 eV wide. Within that stretch it comes nearest at 0.67 eV, where ε is −26 + 38i along a, 17 + 34i along b and 15 + 27i along c."]}, "run_times": {"this_property": ["r²SCAN single point with independent-particle optics (9 atoms, 540 k-points, 270-point k-mesh for the optics, 105 bands, k·p interpolation between the k-points): 35 s on 4 vCPUs (AMD EPYC)."]}}